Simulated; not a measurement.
{"formula": "Y3Rh2Ge7", "space_group": "Cmmm", "property": "plasma frequency and Fermi velocity", "method": {"name": "r²SCAN", "program": "The DFT code and BoltzTraP2 26.3.1", "known_error": "In our tests on 28 metals, its plasma frequencies missed the measured ones by 13% in the median and were mostly too high, most of all in the magnets Fe and FeSn, at 1.7 and 2.6 times the measured."}, "notes": ["BoltzTraP2 interpolated the bands from 7392 irreducible k-points. The sums over the Fermi surface are at 300 K, without spin–orbit coupling. The plasma frequency is Drude's, unscreened. All electrons are taken to have one mean free path λ, which isn't calculated. Correlations that make electrons heavier are left out."], "values": {"plasma_frequency_eV": 4.13, "rms_fermi_velocity_1e5_m_per_s": 5.43, "resistivity_times_mean_free_path_1e-16_ohm_m2": 16.9, "lowest_plasma_frequency_eV": 2.79, "highest_plasma_frequency_eV": 4.8, "resistivity_times_mean_free_path_along_best_axis_1e-16_ohm_m2": 13.2, "resistivity_times_mean_free_path_along_worst_axis_1e-16_ohm_m2": 32.8}, "structure": {"cell": {"a": 4.27, "b": 25.621, "c": 4.241}, "sites": [["Y", "2a", 0, 0, 0], ["Y", "4j", 0, 0.317, 0.5], ["Rh", "4i", 0, 0.13, 0], ["Ge", "2c", 0.5, 0, 0.5], ["Ge", "4i", 0, 0.2232, 0], ["Ge", "4i", 0, 0.4147, 0], ["Ge", "4j", 0, 0.0848, 0.5]], "relaxed_in": "r²SCAN", "starting_structure": "a calculated one from the Alexandria database"}, "ground_state": {"method": "r²SCAN", "program": "dft", "energy_above_hull_meV_per_atom": 70, "magnetic_order": "none"}, "notes_on_the_results": {"notes": ["The plasma frequency is 4.80 eV along a, 4.51 along c and 2.79 along b, with a root mean square of 4.13. On their own k-mesh, these sums have 0.43 states per eV and atom at the Fermi level.", "The resistivity times λ is 13.2 × 10⁻¹⁶ Ω m² along a, 14.2 along c and 32.8 along b, with a harmonic mean of 16.9."]}, "run_times": {"this_property": ["r²SCAN single point with band energies, 16 runs (12 atoms, 243 k-points): from 7 s (bands at 75 k-points) to 54 s (bands at 1,306 k-points) on 16 vCPUs, summing to 7.9 min.", "BoltzTraP2, band interpolation and Boltzmann transport, 5 runs (12 atoms, 6 bands): from 4 s (75 irreducible k-points) to 48 s (2,613 irreducible k-points) on 4 vCPUs (AMD EPYC), summing to 71 s.", "BoltzTraP2, band interpolation and Boltzmann transport (12 atoms, 6 bands, 7,392 irreducible k-points): 3.5 min on 32 vCPUs (AMD EPYC).", "Together these used 4.1 vCPU-hours."]}}